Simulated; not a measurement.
{"formula": "CsTl2SF", "space_group": "P2_1/m", "property": "effective masses", "method": {"name": "r²SCAN+rVV10 without spin–orbit coupling or phonons, as the bare bands' conductivity masses, averaged over each edge's carriers at 300 K", "program": "The DFT code and BoltzTraP2 26.3.1", "known_error": "In our tests against HSE06 with spin–orbit coupling, r²SCAN's mean masses were 8% off for the electrons of 12 semiconductors and 13% off for the holes of nine, which were mostly too light."}, "notes": ["A carrier's mass is the harmonic mean over directions.", "The distance to the next band is the least at one k-point, among the states within 0.1 eV of the edge.", "Spin–orbit coupling on its heavy atoms can change the masses markedly.", "Coordinates of k are in the reciprocal axes of the conventional cell.", "The remaining notes are on the crystal's structure and ground state.", "Without spin–orbit coupling, the gap in r²SCAN+rVV10 of a halide of Tl or Pb is typically about 10% too narrow.", "With spin–orbit coupling a gap in r²SCAN+rVV10 is usually too narrow, so it needn't be nearer the real one than the gap without."], "caution": "The crystal's structure or ground state is in some doubt; see the notes after the results.", "values": {"electron_mass_mₑ": 0.38, "electron_masses_by_direction_mₑ": {"along b": 0.22, "at 2° from c": 0.34, "at 2° from the normal to the bc plane": 2.9}, "electron_density_of_states_mass_mₑ": 1.0, "effective_density_of_conduction_states_at_300_K_per_cm3": 2.7e+19, "conduction_bottom_at": "zone-boundary point k = (0.5, 0.5, −0.5)", "distance_to_the_next_conduction_band_eV": 0.0, "hole_mass_mₑ": 0.74, "hole_masses_by_direction_mₑ": {"along b": 0.5, "along c": 0.51, "normal to the bc plane": 10}, "hole_density_of_states_mass_mₑ": 1.1, "effective_density_of_valence_states_at_300_K_per_cm3": 2.9e+19, "valence_top_at": "zone-boundary point k = (0.5, 0, −0.5)", "distance_to_the_next_valence_band_eV": 0.48}, "structure": {"cell": {"a": 8.064, "b": 4.101, "c": 9.296, "beta": 101.24}, "sites": [["Cs", "2e", 0.0383, 0.25, 0.3069], ["Tl", "2e", 0.5446, 0.25, 0.3481], ["Tl", "2e", 0.6942, 0.25, 0.9545], ["S", "2e", 0.3361, 0.25, 0.8357], ["F", "2e", 0.8091, 0.25, 0.5044]], "relaxed_in": "r²SCAN+rVV10", "starting_structure": "a calculated one from the Alexandria database"}, "ground_state": {"method": "r²SCAN+rVV10", "program": "dft", "energy_above_hull_meV_per_atom": 58, "magnetic_order": "none"}, "notes_on_the_results": {"notes": ["Two bands meet at the conduction bottom, to within 5 meV.", "The remaining notes are on the crystal's structure and ground state.", "The crystal's strongest bonds, judged by their lengths, formed layers before its relaxation, and now form a three-dimensional network."]}, "run_times": {"this_property": ["r²SCAN+rVV10 single point with band energies, 6 runs (10 atoms, 36 k-points): from 6 s (bands at 261 k-points) to 20 s (bands at 320 k-points) on 16 vCPUs, summing to 75 s.", "BoltzTraP2, band interpolation and Boltzmann transport (10 atoms, 3 bands, 705 irreducible k-points): 22 s on 4 vCPUs (Intel Xeon).", "Together these used 21 vCPU-minutes."]}}